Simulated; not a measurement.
{"formula": "Sc3TiN4", "space_group": "Cmmm", "property": "optical response and colour of a metal", "method": {"name": "r²SCAN", "program": "dft", "known_error": "In our tests on 21 metals, its reflectance near 633 nm missed the measured one by 4 percentage points in the median, but by 19 to 28 in copper, TiN and AuAl₂, and in an earlier test by 38 in VN."}, "notes": ["The spectrum is that of independent particles, without local fields or spin–orbit coupling. The free electrons' damping isn't calculated, but taken as 0.1 eV. The transitions between bands are smeared by 0.1 eV, and their lifetimes, which would smooth peaks and dips, are left out.", "A reflectance is a flat surface's at normal incidence, and the colour is that of its mirror reflection in daylight. They and ε are means over polarisations. The film is free-standing and has that mean ε, and the sunlight is AM1.5G. The sphere is far smaller than the wavelength, and a value for a range is a mean over photon energy. The dip is the lowest clear local minimum from 390 to 750 nm, and its place is only rough.", "The lowest plasmon is taken as the first energy at which ε₁ rises through zero with an ε₂ under 2, or under 5 if that zero is sharp. The strongest peak of energy loss can lie far higher."], "values": {"unscreened_plasma_energy_of_free_electrons_eV": 4.69, "polarisation_of_plasmon_and_onset": "none, as they are those of the mean ε", "lowest_plasmon_eV": 1.57, "interband_onset_eV": null, "width_of_clear_window_above_plasmon_eV": 0.61, "reflectance_percent": {"450 nm": 27, "550 nm": 23, "633 nm": 12, "650 nm": 10}, "permittivity_at_633_nm": {"ε1": 4.0, "ε2": 0.87}, "dip_in_reflectance": {"wavelength_nm": 720, "reflectance_percent": 5}, "interband_ε2": {"0.5 eV": 1.1, "0.75 eV": 0.38, "1 eV": 1.8, "1.25 eV": 1.1, "1.5 eV": 0.74, "2 eV": 0.55, "3 eV": 5.0, "5 eV": 6.9}, "colour_CIELAB": {"L*": 53, "a*": -11, "b*": -11, "C*": 15}, "sunlight_absorbed_by_an_opaque_piece_percent": 57, "daylight_through_a_10_nm_film_percent": 75, "width_of_hyperbolic_range_eV": 0.0, "absorption_of_a_small_sphere_in_water_um2_per_um3": {"400 to 700 nm": 6.7, "700 to 1350 nm": 24}, "mean_interband_ε2_from_800_to_2500_nm": 0.98}, "structure": {"cell": {"a": 6.262, "b": 8.827, "c": 3.123}, "sites": [["Sc", "2a", 0, 0, 0], ["Sc", "4f", 0.25, 0.25, 0.5], ["Ti", "2b", 0.5, 0, 0], ["N", "4h", 0.2601, 0, 0.5], ["N", "4i", 0, 0.2561, 0]], "relaxed_in": "r²SCAN", "starting_structure": "a calculated one from the Alexandria database"}, "ground_state": {"method": "r²SCAN", "program": "dft", "energy_above_hull_meV_per_atom": 3, "magnetic_order": "none"}, "notes_on_the_results": {"notes": ["The free electrons' plasma energy is 4.69 eV (4.6 along a, 4.6 along b and 4.8 along c). With the transitions between bands, the lowest plasmon lies at 1.57 eV, where the mean ε₁ rises through zero and ε₂, with the free electrons' part, is 1.3. By axis, the lowest plasmons are: 1.51 eV along a, 1.59 eV along b and 1.60 eV along c.", "Up to 8 eV, the mean ε₂ of the transitions between bands has local peaks of 2.1 at 1.1 eV, 7.3 at 3.9 eV, 8.2 at 6.3 eV and 7.8 at 7.5 eV. It is already over 1 at 0.3 eV, the lowest energy that is looked at, so no onset is given. But it falls under 1 higher up. Counting only energies below 5 eV, it stays there longest from 1.29 eV, and that stretch ends at 2.19 eV. It stays under 1 from the plasmon up to 2.19 eV, which is a clear window of 0.61 eV.", "At 633 nm, depending on the polarisation, it reflects 11% along a, 13% along b and 11% along c, a contrast of 2 points.", "Between 0.5 and 5 eV, a small sphere of it in water absorbs with its most prominent peak at 1.38 eV, where its cross-section for each volume is 80 μm² per μm³ and ε is −3.4 + 1.2i for the polarisation that absorbs most. The sphere's plasmon needs ε₁ near −3.5 and a small ε₂.", "From 7.64 eV to 7.83 eV, ε₁ is negative for one polarisation and positive for another, and that is the widest of several such stretches. But to count as hyperbolic it has to be larger in size than ε₂ in both, and no such range is 0.05 eV wide. Within that stretch it comes nearest at 7.77 eV, where ε is 0.18 + 7.9i along a, 0.09 + 7.2i along b and −0.13 + 6.9i along c."]}, "run_times": {"this_property": ["r²SCAN single point with independent-particle optics (8 atoms, 704 k-points, 50 empty bands): 24 min on 4 vCPUs (AMD EPYC)."]}}